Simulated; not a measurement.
{"property": "adsorption energy", "adsorbate": "C2H2", "adsorbate_name": "acetylene", "adsorbate_formula": "C2H2", "surface": "bare Ru(0001)", "series": ["Adsorption of the C2 hydrocarbons on bare Ru(0001), changing the order of the C–C bond", "Adsorption of C2H2 on the close-packed faces of bare metals, changing the metal", "Adsorption of C2H2 on the metals, nitrides and oxides that meet in selective deposition, changing the surface", "Adsorption of C2H2 on Ru(0001), changing how the surface is ended"], "definition": "The energy of the slab with one adsorbate, less those of the relaxed clean slab and the free adsorbate, so that a negative one means binding. It has no zero-point, thermal or spin–orbit term.", "method": "Plane-wave PAW DFT, with a dipole correction and Gaussian smearing of 0.2 eV, extrapolated to none. r²SCAN+rVV10 relaxed the slabs at a cutoff of 570 eV with a shifted 2×2 mesh, and their energies are single points with a shifted 3×3 mesh. rev-vdW-DF2, vdW-DF2 and RPBE each relaxed the lowest structure and its references again, with no search of its own (so a looser form may be lower in it) and with the slab scaled to its own lattice, at 510 eV (570 for vdW-DF2). The free adsorbate is in a box, at Γ with 0.01 eV of smearing. The DFT code's cutoffs are the middle of a smooth edge, and its single points have its search for lower electronic states. The slab's runs have no spin.", "slab": "The slab was cut from the bulk crystal, with 4 atomic layers. The lowest 2 are held at the bulk's places. Its cell has 64 Ru, and one adsorbate on one side, which is 0.99 per nm².", "search": "The learned potential PET-MAD with D3 and another learned potential proposed poses from 208 starts and 48 further moves. DFT took a few steps in 7 trials, and went on to relax 2. The search was for the whole molecule, and didn't look for its reactions, whose products may lie much lower. Starts were put in contact, so a barrier may lie between the gas and a structure here.", "known_errors": "Against 16 measured energies of NH₃ and small organic molecules on Cu, Ag, Au and Pt, r²SCAN+rVV10 failed our check. It missed them by 0.22 eV on average (31% of their mean), always binding too strongly, and changes between like cases by 0.22 eV (42%). The other methods' errors in the energies were 11% in rev-vdW-DF2, 34% in vdW-DF2 and 55% in RPBE (4 cases). Against the RPA on its own structures, on Cu, Ru, Mo and TiN, r²SCAN+rVV10 bound molecules more strongly by 0.42 eV on average (44%, in 38 cases), and atoms and radicals by 0.45 eV (12%, in 17). rev-vdW-DF2 did so by 21% and 13%. In 70 random cases, two searches that were at least as thorough as this one differed by over 0.05 eV in five (by up to 1.2 eV, or about 50%), and in a sixth only one of them found a minimum with the molecule whole. So a lower structure is missed in a few per cent or more. In 25 cases, 1.3 to 2 times the area moved the energy by 0.02 eV on average (1%), and 0.19 at most. On ten metallic faces two more held layers moved CO's and O's energies by 0.06 eV on average (2%), and by 0.13 at most.", "adsorption_energy_eV": {"r²SCAN+rVV10": -3.46, "rev-vdW-DF2": -3.21, "vdW-DF2": -1.81, "RPBE": -2.46}, "agreement": "The 4 functionals agree on the sign. They span 1.65 eV, or 48% of r²SCAN+rVV10's value.", "log10_of_the_desorption_rate_per_s": {"about": "Only an estimate, which takes the binding energy for the barrier. Its prefactor of 1e15 per second is assumed, and could be off by two or three powers of ten. Each 0.1 eV of error in the energy is about another, and r²SCAN+rVV10 mostly binds too strongly, so the true rate is probably higher, and may lie outside the range. A reaction may come first.", "150 °C": {"r²SCAN+rVV10": -26, "range_over_the_functionals": [-26, -7]}, "300 °C": {"r²SCAN+rVV10": -15, "range_over_the_functionals": [-15, -1]}}, "in_r²SCAN+rVV10": {"geometry": {"about": "A bond here is a distance within 0.4 Å of the sum of two covalent radii, or 0.3 Å with H.", "binding": "2 of its C are each bonded to 3 Ru of the surface.", "bonds_to_the_surface": {"adsorbate C (which had bonds to 1 C and 1 H) to surface Ru": {"ang": [2.14, 2.14, 2.17, 2.18, 2.18, 2.18], "bond_index_ICOBI": [0.39, 0.39, 0.47, 0.35, 0.35, 0.43]}}, "height_of_its_lowest_C_over_the_outermost_Ru_ang": 1.47, "its_most_changed_bonds_free_and_adsorbed_ang": {"C–C": [[1.198, 1.423]], "C–H": [[1.063, 1.095], [1.062, 1.09]]}, "largest_move_in_the_slab_but_for_H_ang": {"Ru": 0.11}, "shortest_distance_to_its_periodic_images_ang": 8.69}, "parts_of_the_energy_eV": {"straining_the_slab": 0.22, "straining_the_adsorbate": 3.49, "joining_the_two_in_those_shapes": -7.17}, "rVV10's_term_within_the_whole_eV": -0.3, "bader_charges_e": {"warning": "Some basins in these runs were ill defined or lay off the nuclei, so these charges are less sure than usual.", "net_on_the_adsorbate's_atoms": -0.71, "at_its_closest_bonds_before_and_after": {"adsorbate C (which had bonds to 1 C and 1 H)": [-0.16, -0.46], "surface Ru": [-0.06, 0.16]}}, "dipole_of_the_free_adsorbate_debye": 0.0, "work_function_clean_and_covered_eV": [5.15, 4.73], "d_band_centre_of_the_clean_site_from_the_fermi_level_eV": {"Ru": -1.59}, "vibrations": {"about": "Harmonic and unscaled. The slab is fixed. Modes against the surface are rough, and those under 100 cm⁻¹ aren't listed.", "free_per_cm": [3516, 3416, 2059, 767, 765, 632, 631], "adsorbed_per_cm": [3079, 3022, 1121, 1082, 846, 835, 733, 468, 419, 335, 292, 223], "change_of_zero_point_energy_on_adsorption_eV": 0.04}, "other_relaxed_structures": [{"binding": "2 of its C are each bonded to 2 Ru of the surface.", "closest_bonds": ["adsorbate C (which had bonds to 1 C and 1 H) to surface Ru, 2.05 Å", "adsorbate C (which had bonds to 1 C and 1 H) to surface Ru, 2.05 Å"], "energy_from_the_same_zero_eV": -3.2}], "structure": {"about": "In Å, from the slab's nearest atom, with z along the outward normal.", "cell_ang": [[10.788, 0.0, 0.0], [-5.394, 9.343, 0.0], [0.0, 0.0, 27.0]], "adsorbate": ["C -1.32 -0.89 1.49", "C -0.08 -1.60 1.41", "H -1.75 -0.65 2.46", "H 0.44 -1.90 2.32"], "nearest_atoms_of_the_slab": ["Ru 0.00 0.00 0.00", "Ru -1.43 -2.48 0.00", "Ru -2.67 -0.11 -0.02", "Ru 1.35 -2.43 -0.01", "Ru 2.71 -0.06 -0.08", "Ru -0.02 -4.80 -0.08", "Ru -4.09 -2.44 -0.07", "Ru -1.37 2.28 -0.07", "Ru -0.02 -1.64 -2.15", "Ru -2.71 -1.65 -2.12"]}}, "as_the_other_functionals_relaxed_it": {"rev-vdW-DF2": {"lattice_longer_by_percent": 0.5, "bond_from_its_C_to_Ru_ang": 2.15}, "vdW-DF2": {"lattice_longer_by_percent": 3.6, "bond_from_its_C_to_Ru_ang": 2.2}, "RPBE": {"lattice_longer_by_percent": 1.4, "bond_from_its_C_to_Ru_ang": 2.16}}, "orbital_levels_from_the_vacuum_eV": {"about": "An empty level within 1.2 eV of the vacuum is left out.", "r²SCAN+rVV10": {"free_adsorbate": {"highest_filled": -7.4}}}, "runs_below": "They are those on the slab with its adsorbate, and any that ran out of memory. The references' had like inputs, and are left out with their warnings. The first steps were stopped after six on purpose, which the DFT code can call a failure.", "run_times": ["relaxations with a learned potential, and not DFT (68 atoms): 14 s on one shared H100.", "search for poses with the learned potential PET-MAD-S 1.6.0 and D3 (68 atoms): 465 s on 16 vCPUs (Intel Xeon).", "r²SCAN+rVV10 first steps from several poses in the DFT code, 2 runs (68 atoms): 449 to 789 s each on 8 vCPUs (AMD EPYC).", "r²SCAN+rVV10 forces at displaced structures, for vibrations, in the DFT code (68 atoms): 1,492 s on 8 vCPUs (AMD EPYC).", "r²SCAN+rVV10 single point, 2 runs (68 atoms): 306 to 533 s each on 8 vCPUs (AMD EPYC).", "rev-vdW-DF2 relaxation (68 atoms): 142 s on 8 vCPUs (AMD EPYC).", "rev-vdW-DF2 single point (68 atoms): 90 s on 8 vCPUs (AMD EPYC).", "vdW-DF2 relaxation (68 atoms): 258 s on 8 vCPUs (Intel Xeon).", "vdW-DF2 single point (68 atoms): 116 s on 8 vCPUs (AMD EPYC).", "RPBE relaxation (68 atoms): 135 s on 8 vCPUs (AMD EPYC).", "RPBE single point (68 atoms): 132 s on 8 vCPUs (AMD EPYC)."]}